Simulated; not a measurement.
{"formula": "Ag4AlF7", "space_group": "C2/m", "property": "spin–orbit splittings at the band edges", "method": {"name": "r²SCAN with spin–orbit coupling", "program": "dft", "known_error": "In our tests on 11 semiconductors with no atom heavier than tellurium, r²SCAN's split-off energies were typically 5% under the measured ones (in Carrier and Wei, arXiv:cond-mat/0403409), while its gaps are usually too narrow, and its spin splittings have had only one test against measurement (Sakano et al., arXiv:1205.3005)."}, "notes": ["The bands, and so the gap, were made self-consistent with spin–orbit coupling, with no atom moved.", "The crystal has an inversion, which with time reversal keeps every level twofold, so no band's spins are split.", "Coordinates of k are in the reciprocal axes of the conventional cell.", "The remaining notes are on the crystal's structure and ground state.", "r²SCAN puts Cu's and Ag's filled d levels too high, so such a compound's gap is typically 1 to 2 eV too narrow, and can close."], "values": {"r²SCAN_gap_without_the_coupling_eV": 1.1, "r²SCAN_gap_with_the_coupling_eV": 1.04, "valence_top_at": "near k = (0.17, 0, 0.29)", "conduction_bottom_at": "Γ", "valence_spin_splitting_meV": 0, "valence_spin_splitting_coefficient_α_eV_Å": 0, "conduction_spin_splitting_meV": 0, "conduction_spin_splitting_coefficient_α_eV_Å": 0}, "structure": {"cell": {"a": 16.901, "b": 3.755, "c": 5.454, "beta": 104.97}, "sites": [["Ag", "4i", 0.3061, 0, 0.817], ["Ag", "4i", 0.4108, 0, 0.4538], ["Al", "2a", 0, 0, 0], ["F", "2b", 0, 0.5, 0], ["F", "4i", 0.0581, 0, 0.7716], ["F", "4i", 0.0933, 0, 0.2485], ["F", "4i", 0.274, 0, 0.2447]], "relaxed_in": "r²SCAN", "starting_structure": "a calculated one from the Alexandria database"}, "ground_state": {"method": "r²SCAN", "program": "dft", "energy_above_hull_meV_per_atom": 47, "magnetic_order": "none"}, "notes_on_the_results": {"notes": ["Without the coupling, neither edge is a threefold level that lies clear of the other bands, so no split-off energy is given."]}, "run_times": {"this_property": ["r²SCAN+SOC single point with band energies (12 atoms, 64 k-points, with a search for the band edges over many further k-points): 15 s on 16 vCPUs (AMD EPYC)."]}}